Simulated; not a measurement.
{"formula": "MnTiO3", "space_group": "R-3", "property": "the optical frequencies, with the atoms that move in each", "method": {"name": "lattice dynamics at Γ, starting from the crystal as relaxed in SCAN", "program": "VASP 6.6.1", "run_in": "SCAN", "as_run": ["VASP calculated the vibrations at Γ from displacements in SCAN, for the relaxed crystal, in its magnetic order."], "in_general": "The harmonic frequencies at the zone centre of the primitive cell are calculated in the ground state's own method and magnetic order, for a metal or an insulator. They leave out the longitudinal shift, anharmonicity and the rest of the zone, so they can't show that a crystal is stable. Against 15 or more crystals' measurements, r²SCAN's and HSE06's highest frequency was typically 2 or 3% off, more if soft. Our DFT code gives the force constants, or VASP the forces on displaced atoms, from which our own scripts take them. The scripts impose the crystal's symmetry and the acoustic sum rule, and find the modes."}, "notes": ["VASP calculated the vibrations at Γ from displacements in SCAN, for the relaxed crystal, in its magnetic order."], "structure": {"cell": {"a": 5.106, "c": 14.181}, "sites": [["Mn", "6c", 0, 0, 0.142], ["Ti", "6c", 0, 0, 0.3531], ["O", "18f", 0.0152, 0.3745, 0.922]], "relaxed_in": "SCAN", "starting_structure": "a measured one from the Crystallography Open Database"}, "values": {"lowest_optical_vibration_at_Γ_in_cm⁻¹": 165, "highest_vibration_at_Γ_without_the_longitudinal_shift_in_cm⁻¹": 668}, "notes_on_the_results": {"notes": ["Optical vibrations at Γ in cm⁻¹, each with the element that has the largest share of its kinetic energy: 165 (88% Mn), 195 (×2, 91% Mn), 212 (×2, 59% Mn), 226 (54% Mn), 239 (88% Ti), 265 (×2, 93% O), 286 (×2, 73% O), 330 (×2, 53% Ti), 363 (98% O), 367 (73% O), 408 (×2, 92% O), 465 (×2, 70% O), 474 (99% O), 477 (57% O), 510 (×2, 87% O), 596 (×2, 87% O), 656 (99% O), 668 (95% O). In a polar crystal these are the transverse frequencies.", "Each element's frequency in cm⁻¹, if one of its atoms moved in every primitive cell, all in step, with the other atoms held, as a root mean square over sites and directions: Mn 196, Ti 338 and O 441. The root mean square of all the frequencies at Γ, with the three acoustic ones as zero, is 384 cm⁻¹."]}, "run_times": {"this_calculation": ["VASP, SCAN forces in one displaced cell for Γ phonons, 10 runs (10 atoms, 162 k-points, spin-polarised): 5.6 to 9.2 min each on 16 vCPUs, summing to 71 min."]}}